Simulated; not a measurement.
{"formula": "PdTeO4", "space_group": "P2_1/c", "property": "effective masses", "method": {"name": "r²SCAN without spin–orbit coupling or phonons, as the bare bands' conductivity masses, averaged over each edge's carriers at 300 K", "program": "The DFT code and BoltzTraP2 26.3.1", "known_error": "We have no test on magnets, whose masses depend strongly on the functional."}, "notes": ["A carrier's mass is the harmonic mean over directions.", "The distance to the next band is the least at one k-point, among the states within 0.1 eV of the edge.", "Spin–orbit coupling on its heavy atoms can change the masses markedly.", "The moments are held in their order, which a real crystal may have lost at 300 K. Another order, even of nearly the same energy, can halve or double a heavy mass.", "The remaining notes are on the crystal's structure and ground state.", "r²SCAN can choose the wrong magnetic order, or give one to a crystal that really has none."], "caution": "Some of these results are doubtful; see the notes after them.", "structure": {"cell": {"a": 5.729, "b": 4.811, "c": 5.638, "beta": 110.91}, "sites": [["Pd", "2a", 0, 0, 0], ["Te", "2d", 0.5, 0, 0.5], ["O", "4e", 0.1827, 0.1694, 0.3759], ["O", "4e", 0.364, 0.7251, 0.6839]], "relaxed_in": "r²SCAN", "starting_structure": "a calculated one from the Alexandria database"}, "values": {"electron_mass_mₑ": 0.66, "electron_masses_by_direction_mₑ": {"at 12° from [10−1]": 0.46, "at 11° from [101]": 0.78, "along b": 0.93}, "electron_density_of_states_mass_mₑ": 0.8, "effective_density_of_conduction_states_at_300_K_per_cm3": 1.8e+19, "distance_to_the_next_conduction_band_of_its_spin_eV": 0.63, "hole_mass_mₑ": 2.2, "hole_masses_by_direction_mₑ": {"at 6° from the normal to the bc plane": 1.7, "along b": 2.1, "at 6° from c": 3.6}, "hole_density_of_states_mass_mₑ": 6.8, "effective_density_of_valence_states_at_300_K_per_cm3": 4.4e+20, "distance_to_the_next_valence_band_of_its_spin_eV": 0.0}, "ground_state": {"method": "r²SCAN", "program": "dft", "energy_above_hull_meV_per_atom": 68, "magnetic_order": "antiferromagnetic"}, "notes_on_the_results": {"notes": ["The gap of these bands, 0.27 eV, is well under HSE06's, 1.21, but HSE06 can overstate the gaps of such compounds, so either may be the nearer.", "The real crystal may be a metal, without these band edges.", "The magnetic cell is twice as large as the crystal's primitive cell. That folds the bands, so the next band can be the same one, brought from another wavevector.", "The remaining notes are on the crystal's structure and ground state.", "Learned potentials relaxed some other structures of this formula and put them higher, and DFT didn't calculate them, so one may still be lower.", "Without a U, the gap in r²SCAN of a compound with moments on an open d shell can be several times too narrow."]}, "run_times": {"this_property": ["r²SCAN single point with band energies, 7 runs (24 atoms, 144 k-points, spin-polarised): from 17 s (bands at 1 k-point) to 87 s (bands at 320 k-points) on 16 vCPUs (AMD EPYC), summing to 5.2 min.", "BoltzTraP2, band interpolation and Boltzmann transport (24 atoms, 8 bands, 789 irreducible k-points): 25 s on 4 vCPUs (AMD EPYC).", "Together these used 84 vCPU-minutes."]}}